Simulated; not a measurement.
{"formula": "Co3Ge2", "space_group": "R-3m", "property": "phonon-limited electrical resistivity", "method": {"name": "An attempt at harmonic phonons and their coupling to each spin's electrons by linear response in PBEsol, without spin–orbit coupling, and then at the Boltzmann equation with the spins held as they came out, whose result our own script scales to the converged plasma energies", "program": "dft"}, "notes": ["Magnons and disorder of the spins are left out. They add to the resistivity and mix the two spins' currents, the more so the nearer the ordering temperature is, which isn't calculated here.", "These numbers are for spins that are held in order, which can itself make directions differ. If the real crystal orders only below 300 K, or not at all, then at 300 K its current isn't polarised, and any disordered moments may scatter more than the phonons do.", "It's in PBEsol since we don't run r²SCAN's linear response on magnets.", "The remaining notes are on the crystal's structure and ground state.", "r²SCAN puts the magnetic metals Cr, Fe and Co too low in energy beside many of their compounds, so one that has been made can seem unstable, most of all where that element is among its competing phases.", "r²SCAN can give a metal moments that are too large, or that the real one lacks, and can choose the wrong order."], "caution": "Some of these results are doubtful; see the notes after them.", "values": {"resistivity_300K_microohm_cm": null}, "structure": {"cell": {"a": 4.943, "c": 18.397}, "sites": [["Co", "18h", 0.1656, 0.8344, 0.4384], ["Ge", "6c", 0, 0, 0.1176], ["Ge", "6c", 0, 0, 0.3321]], "relaxed_in": "r²SCAN", "starting_structure": "a calculated one from the Open Quantum Materials Database"}, "ground_state": {"method": "r²SCAN", "program": "dft", "energy_above_hull_meV_per_atom": 59, "magnetic_order": "antiferromagnetic"}, "notes_on_the_results": {"notes": ["No value is given. PBEsol loses or turns 85% of its moments, so the response would be of another state than the ground state's. Either state may be the real one.", "Its moments change by 52% with the smearing and k-points of the linear response, so they are too fragile for it. Its electrons' mean free path would be only a few atomic spacings, where the Boltzmann equation fails. The run's numbers follow all the same. They may be far off.", "The DFT code relaxed the crystal again in PBEsol, starting from the ground state's magnetic order, where its volume is 4.5% smaller and its cell's proportions change by 4%. The moments within its atoms' spheres are 85% below the ground state's. Linear response gave its harmonic phonons and their coupling to each spin's electrons, on a mesh that stands for a supercell 16 Å wide.", "With the spins held as they came out, the Boltzmann equation gives a perfect crystal 453 μΩ cm from phonons at 300 K, as the inverse of its mean conductivity. It is 480 in the plane of a and b, and 406 along c. The mean free path, weighted by the current, comes out at 0.965 nm, far over the 0.299 that λ_tr and the carriers' speeds give, so it isn't among the values. A few carriers with next to nowhere to scatter to probably swamp its mean, and may make the resistivity too low. The main carriers' path is so short that a real crystal's resistivity would begin to saturate.", "Carriers, in PBEsol: those of each spin have a plasma energy of 1.08 eV and 0.78 states per eV per atom, with λ = 1.40 and λ_tr = 1.21. λ_tr counts each collision by how much it turns the current.", "The two spins conduct alike along every direction, so the current isn't polarised.", "By Drude's formula, the resistivity is scaled from the plasma energies on the Fermi surface's mesh to the converged ones. On half as many points along each axis of that mesh, it differs by up to 23%. For a spin that carries much of the current, the density of states on the mesh for the Fermi surface is 12% above the converged one, so λ is probably about as much too high. The phonons' own mesh wasn't refined. At q = (0, 0, 0.75) and q = (0, 0.5, 0.25) in the reciprocal axes of the cell that is given, where a distortion would double the magnetic cell, the phonons are merely interpolated, so an instability there could be missed.", "The remaining notes are on the crystal's structure and ground state.", "Learned potentials relaxed some other structures of this formula and put them higher, and DFT didn't calculate them, so one may still be lower."], "on_the_method": {"known_error": "It leaves out magnons and disorder of the spins, and in our tests it gave 0.24 to 0.79 times the measured resistivities of seven magnets that are ordered at 300 K, and Fe's current a polarisation of 21%, against 77% measured in a film (arXiv:2412.20531). Those runs had passed the checks that this one failed."}}, "run_times": {"this_property": ["PBEsol single point (20 atoms, 49 k-points, spin-polarised): 10 s on 4 vCPUs (AMD EPYC).", "PBEsol single point (20 atoms, 432 k-points, spin-polarised): 17 s on 16 vCPUs (AMD EPYC).", "PBEsol relaxation (20 atoms, 169 k-points, spin-polarised, 6 steps): 17 s on 16 vCPUs (AMD EPYC).", "PBEsol DFPT electron–phonon coupling with its ground state and Boltzmann resistivity (20 atoms, 128 k-points, 16-point q-mesh, 3,456-point fine k- and q-mesh, spin-polarised): 12 h on 60 vCPUs (Intel Xeon).", "Together these used 702 vCPU-hours."]}}